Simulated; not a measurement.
{"formula": "Sr4N2IF", "space_group": "R-3m", "property": "refractive index and optical absorption", "method": {"name": "r²SCAN by independent particles, moved to HSE06's gap, without excitons, local fields, phonons or spin–orbit coupling", "program": "dft", "known_error": "In our tests on 54 crystals with direct gaps over 1.2 eV, it missed the refractive index measured below the gap by 3% on average, while Abbe numbers were about a quarter too high, and absorption near the edge was often only half the measured."}, "notes": ["If p, d or f levels of I form a band edge, spin–orbit coupling mixes them, which can shrink the spread between polarisations.", "The onsets share the error of HSE06's gap. In our tests on 150 semiconductors to which it gave 1 to 4 eV, HSE06 missed the measured gap by 0.3 eV on average, and was up to about 1 eV too narrow in ionic ones.", "The remaining notes are on the crystal's structure and ground state.", "The gap in r²SCAN is typically 20 to 30% too narrow, by our tests."], "caution": "Some of these results are doubtful; see the notes after them.", "values": {"refractive_index_at_long_wavelengths": 2.16, "electronic_permittivity": 4.66, "refractive_index_at_589_nm": 2.3, "refractive_index_at_589_nm_by_polarisation": {"across c": 2.29, "along c": 2.33}, "birefringence_at_long_wavelengths": 0.046, "birefringence_at_589_nm": 0.045, "abbe_number": null, "onset_of_direct_absorption_at_1_per_μm_eV": 2.72, "onset_above_band_gap_eV": 0.16, "onset_of_direct_absorption_at_10_per_μm_eV": 3.1, "direct_absorption_at_589_nm_per_μm": 0, "efficiency_of_an_ideal_solar_cell_0.5_μm_thick_by_direct_absorption_percent": 7.7}, "structure": {"cell": {"a": 3.903, "c": 41.43}, "sites": [["Sr", "6c", 0, 0, 0.1272], ["Sr", "6c", 0, 0, 0.396], ["N", "6c", 0, 0, 0.2384], ["I", "3a", 0, 0, 0], ["F", "3b", 0, 0, 0.5]], "relaxed_in": "r²SCAN", "starting_structure": "a calculated one, made by putting other elements into a structure from the Materials Project or the Crystallography Open Database and relaxing it with the learned potential PET-OMat"}, "ground_state": {"method": "r²SCAN", "program": "dft", "energy_above_hull_meV_per_atom": 17, "magnetic_order": "none"}, "notes_on_the_results": {"notes": ["Every transition is moved up by 0.56 eV, which makes the least direct gap 2.69 eV, as in HSE06. The band gap in HSE06 is 2.56 eV, and without phonons nothing is absorbed between the two.", "The transition across r²SCAN's least direct gap, at Γ, is allowed: its Kane energy 2|p|²/m is 2.23 eV, as a mean over polarisations (3.3 across c and 0.00 along c). That is summed over the 2 transitions within about 0.03 eV of the lowest.", "Some polarisation reaches 1 per μm at 2.71 eV, and at 2.87 eV all of them do, a spread of 0.17 eV. By axis, it is first reached at 2.71 eV across c and 2.87 eV along c.", "Up to 10 eV, the mean ε₂, smoothed by 0.1 eV, has peaks of 4.7 at 4.7 eV, 3.8 at 6.3 eV, 5.5 at 7.7 eV and 5.5 at 8.5 eV.", "The mean index rises by 0.1612 from 656 to 486 nm, for an Abbe number of 8.1, which doesn't count, since the crystal absorbs at or near those wavelengths.", "Sunlight (AM1.5G) offers 5.5 mA/cm² above the band gap of 2.56 eV, of which a film 500 nm thick on a mirror, with no reflection at its front, absorbs 3.7 by direct transitions. With only the radiative loss of a perfect absorber with that gap, a film's efficiency would be 7.7%.", "Spin–orbit coupling, which is left out, narrows the least direct gap by 0.07 eV, and may move the onsets by as much."]}, "run_times": {"this_property": ["HSE06 single point with band energies (8 atoms, 64 k-points, bands at 2 k-points): 15 s on 16 vCPUs (Intel Xeon).", "r²SCAN single point with independent-particle optics (8 atoms, 98 k-points, 92 bands, k·p interpolation between the k-points): 38 s on 4 vCPUs (Intel Xeon).", "r²SCAN single point with independent-particle optics (8 atoms, 98 k-points, 1 k-point for the optics, 35 empty bands): 8 s on 4 vCPUs (AMD EPYC).", "Together these used 7.1 vCPU-minutes."]}}